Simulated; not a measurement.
{"formula": "Zr2Cu2Si2AsP", "space_group": "P4mm", "property": "plasma frequency and Fermi velocity", "method": {"name": "r²SCAN", "program": "The DFT code and BoltzTraP2 26.3.1", "known_error": "In our tests on 28 metals, its plasma frequencies missed the measured ones by 13% in the median and were mostly too high, most of all in the magnets Fe and FeSn, at 1.7 and 2.6 times the measured."}, "notes": ["BoltzTraP2 interpolated the bands from 2527 irreducible k-points. The sums over the Fermi surface are at 300 K, without spin–orbit coupling. The plasma frequency is Drude's, unscreened. All electrons are taken to have one mean free path λ, which isn't calculated. Correlations that make electrons heavier are left out."], "structure": {"cell": {"a": 3.614, "c": 9.618}, "sites": [["Zr", "1a", 0, 0, 0], ["Zr", "1b", 0.5, 0.5, 0.4495], ["Cu", "2c", 0.5, 0, 0.7365], ["Si", "2c", 0.5, 0, 0.2252], ["As", "1a", 0, 0, 0.555], ["P", "1b", 0.5, 0.5, 0.8995]], "relaxed_in": "r²SCAN", "starting_structure": "a calculated one from the Open Quantum Materials Database"}, "values": {"plasma_frequency_eV": 3.3, "rms_fermi_velocity_1e5_m_per_s": 6.8, "resistivity_times_mean_free_path_1e-16_ohm_m2": 32.0, "lowest_plasma_frequency_eV": 2.14, "highest_plasma_frequency_eV": 3.75, "resistivity_times_mean_free_path_along_best_axis_1e-16_ohm_m2": 25.9, "resistivity_times_mean_free_path_along_worst_axis_1e-16_ohm_m2": 60.3}, "ground_state": {"method": "r²SCAN", "program": "dft", "energy_above_hull_meV_per_atom": 45, "magnetic_order": "none"}, "notes_on_the_results": {"notes": ["The plasma frequency is 3.75 eV in the ab plane and 2.14 along c, with a root mean square of 3.30. On their own k-mesh, these sums have 0.14 states per eV and atom at the Fermi level.", "The resistivity times λ is 25.9 × 10⁻¹⁶ Ω m² in the ab plane and 60.3 along c, with a harmonic mean of 32.0."]}, "run_times": {"this_property": ["r²SCAN single point with band energies, 2 runs (8 atoms, 384 k-points): 22 s (bands at 72 k-points) and 25 s (bands at 165 k-points) on 4 vCPUs (AMD EPYC).", "r²SCAN single point with band energies, 8 runs (8 atoms, 384 k-points): from 13 s (bands at 320 k-points) to 25 s (bands at 1,263 k-points) on 16 vCPUs (AMD EPYC), summing to 2.4 min.", "BoltzTraP2, band interpolation and Boltzmann transport, 5 runs (8 atoms, 4 bands): from 4 s (72 irreducible k-points) to 52 s (2,527 irreducible k-points) on 4 vCPUs (AMD EPYC), summing to 79 s.", "Together these used 47 vCPU-minutes."]}}